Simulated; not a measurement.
{"formula": "Tl2PbUBr8", "space_group": "P-1", "property": "electric field gradients and quadrupole couplings", "method": {"name": "r²SCAN+U (U = 1 eV on uranium)", "program": "dft", "known_error": "In our tests on 74 crystals, none a known magnet or with a U, 83 quadrupole couplings lay typically 10% from the measured ones, but small ones can be far off, and in four salts with nearly degenerate d orbitals Fe's Mössbauer splittings were mostly 1.6 to 3 times too large."}, "notes": ["The gradients are for atoms at rest. Vzz is the tensor's principal value of largest size. A coupling is the size of eQVzz/h, for the isotope's tabulated quadrupole moment Q (Stone, IAEA, INDC(NDS)-0833, 2021). A site's number counts its element's sites in the structure's order.", "Spin–orbit coupling is left out, which can move the gradients at and beside Tl, Pb and U. In our tests it moved some heavy elements' by next to nothing, and Bi's in Bi₂Se₃ by over half.", "We haven't compared a gradient at Tl and Pb with measurement, so the known error doesn't cover it.", "The gradients are those of the magnetic state, whose order, uneven filling of the orbitals or slight distortion can give a site a gradient or an asymmetry that the structure's symmetry forbids. Where it makes a site's atoms differ, the largest is given. An NQR line leaves out the hyperfine field of that order, which would split it.", "The remaining notes are on the crystal's structure and ground state.", "The ground state's moments on uranium are the spins alone, without the orbital moments that spin–orbit coupling brings. The real moments on uranium, and their order, may be quite different, or they may vanish.", "Without spin–orbit coupling, the gap in r²SCAN+U of a compound of Pb, Bi or Po can be far wider than the real one, as it is in PbTe and Bi₂Te₃.", "With spin–orbit coupling a gap in r²SCAN+U is usually too narrow, so it needn't be nearer the real one than the gap without.", "r²SCAN+U can choose the wrong magnetic order, or give one to a crystal that really has none."], "caution": "The crystal's structure or ground state is in some doubt; see the notes after the results.", "structure": {"cell": {"a": 7.307, "b": 8.011, "c": 8.897, "alpha": 74.88, "beta": 72.97, "gamma": 73.8}, "sites": [["Tl", "2i", 0.4348, 0.3752, 0.2764], ["Pb", "1a", 0, 0, 0], ["U", "1b", 0, 0, 0.5], ["Br", "2i", 0.1721, 0.6458, 0.5557], ["Br", "2i", 0.2118, 0.6257, 0.0236], ["Br", "2i", 0.2497, 0.0742, 0.6535], ["Br", "2i", 0.2632, 0.0489, 0.1957]], "relaxed_in": "r²SCAN+U (U = 1 eV on uranium)", "starting_structure": "a calculated one from the Alexandria database"}, "values": {"sites": {"Tl": {"Vzz_1e21_V_per_m2": 13.2, "asymmetry": 0.49}, "Pb": {"Vzz_1e21_V_per_m2": -26.9, "asymmetry": 0.33}, "U": {"Vzz_1e21_V_per_m2": null}, "Br1": {"Vzz_1e21_V_per_m2": 8.89, "asymmetry": 0.3, "Vzz_axis": "towards a neighbouring U", "isotope": "79Br", "quadrupole_coupling_size_MHz": 66.4, "highest_NQR_line_MHz": 33.7}, "Br2": {"Vzz_1e21_V_per_m2": 12.3, "asymmetry": 0.73, "Vzz_axis": "towards a neighbouring Pb", "isotope": "79Br", "quadrupole_coupling_size_MHz": 91.6, "highest_NQR_line_MHz": 49.7}, "Br3": {"Vzz_1e21_V_per_m2": -10.7, "asymmetry": 0.5, "Vzz_axis": "at 86° to its shortest bond (to U)", "isotope": "79Br", "quadrupole_coupling_size_MHz": 79.8, "highest_NQR_line_MHz": 41.5}, "Br4": {"Vzz_1e21_V_per_m2": -12.8, "asymmetry": 0.36, "Vzz_axis": "at 86° to its shortest bond (to U)", "isotope": "79Br", "quadrupole_coupling_size_MHz": 95.4, "highest_NQR_line_MHz": 48.7}}}, "ground_state": {"method": "r²SCAN+U", "program": "dft", "energy_above_hull_meV_per_atom": 42, "magnetic_order": "ferromagnetic", "kind_of_order_is_decided_in_this_method": false}, "notes_on_the_results": {"notes": ["In 10²¹ V/m², Vzz comes out as −5.87 (asymmetry 0.45) at U. That isn't given as a value, since the f shell may be partly filled, and this calculation can't be relied on for which of its orbitals are filled.", "By Löwdin's projections, Br2's p orbital along the axis of Vzz holds 1.71 electrons, and the two across it 1.85 each on average; Br3's p orbital along the axis of Vzz holds 1.84 electrons, and the two across it 1.73 each on average; Br4's p orbital along the axis of Vzz holds 1.86 electrons, and the two across it 1.73 each on average. These counts move charge from anions to cations, so they compare only between sites with like neighbours, and to about 0.03 electron. In our tests an imbalance of under 0.2 electron followed the gradient poorly.", "The remaining notes are on the crystal's structure and ground state.", "The crystal's relaxation moved far from the starting structure.", "The crystal's relaxation began in space group P2/m with 12 atoms in the primitive cell, and didn't keep that symmetry.", "The magnetic order is undecided, since the lowest states are too close to rank with confidence.", "The electrons with a U may settle in several states, and this is the lowest that a search found in this cell. An order of f orbitals can distort a crystal far more here than it really does."]}, "run_times": {"this_property": ["r²SCAN+U single point with electric field gradients (12 atoms, 80 k-points, spin-polarised): 40 s on 16 vCPUs (AMD EPYC).", "r²SCAN+U single point (12 atoms, 80 k-points, spin-polarised): 68 s on 16 vCPUs (Intel Xeon).", "Together these used 29 vCPU-minutes."]}}